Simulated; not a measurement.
{"formula": "NbFe4Al", "space_group": "F-43m", "property": "electric field gradients and quadrupole couplings", "method": {"name": "r²SCAN", "program": "dft", "known_error": "In our tests on 74 crystals, none a known magnet or with a U, 83 quadrupole couplings lay typically 10% from the measured ones, but small ones can be far off, and in four salts with nearly degenerate d orbitals Fe's Mössbauer splittings were mostly 1.6 to 3 times too large."}, "notes": ["The gradients are for atoms at rest. Vzz is the tensor's principal value of largest size.", "The gradients are those of the magnetic state, whose order, uneven filling of the orbitals or slight distortion can give a site a gradient or an asymmetry that the structure's symmetry forbids. Where it makes a site's atoms differ, the largest is given.", "The remaining notes are on the crystal's structure and ground state.", "r²SCAN puts the magnetic metals Cr, Fe and Co too low in energy beside many of their compounds, so one that has been made can seem unstable, most of all where that element is among its competing phases.", "r²SCAN can give a metal moments that are too large, or that the real one lacks, and can choose the wrong order."], "values": {"sites": {"Nb": {"Vzz_1e21_V_per_m2": 0.0}, "Fe": {"Vzz_1e21_V_per_m2": -8.15, "asymmetry": 0.0, "Vzz_axis": "along ⟨111⟩"}, "Al": {"Vzz_1e21_V_per_m2": 0.0}}}, "structure": {"cell": {"a": 6.792}, "sites": [["Nb", "4a", 0, 0, 0], ["Fe", "16e", 0.6244, 0.6244, 0.6244], ["Al", "4c", 0.25, 0.25, 0.25]], "relaxed_in": "r²SCAN", "starting_structure": "a calculated one from the Alexandria database"}, "ground_state": {"method": "r²SCAN", "program": "dft", "energy_above_hull_meV_per_atom": 35, "magnetic_order": "ferrimagnetic"}, "notes_on_the_results": {"notes": ["Among the atoms of Fe, Vzz lies along 4 different directions.", "By Löwdin's projections, Fe's d orbitals hold 6.79 electrons, and dxy + dx²−y² − (dxz + dyz)/2 − dz² is −0.16, with z along the axis of Vzz. These counts move charge from anions to cations, so they compare only between sites with like neighbours, and to about 0.03 electron. A positive imbalance makes Vzz more positive, but uneven p orbitals, which aren't counted, often outweigh it."]}, "run_times": {"this_property": ["r²SCAN single point with electric field gradients (6 atoms, 17×17×17 k-mesh, spin-polarised): 31 s on 16 vCPUs (AMD EPYC).", "r²SCAN single point with electric field gradients (6 atoms, 13×13×13 k-mesh, spin-polarised): 49 s on 4 vCPUs (AMD EPYC).", "r²SCAN single point (6 atoms, 10×10×10 k-mesh, spin-polarised): 37 s on 4 vCPUs (AMD EPYC).", "Together these used 14 vCPU-minutes."]}}